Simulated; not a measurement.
{"formula": "Sm2O2S", "space_group": "P-3m1", "property": "effective masses", "method": {"name": "r²SCAN without spin–orbit coupling or phonons, as the bare bands' conductivity masses, averaged over each edge's carriers at 300 K", "program": "Our DFT code and BoltzTraP2 26.3.1", "known_error": "We have no test with 4f electrons in the core, and in our tests against HSE06 with spin–orbit coupling, r²SCAN's mean masses were 8% off for the electrons of 12 semiconductors and 13% off for the holes of nine, which were mostly too light."}, "notes": ["A carrier's mass is the harmonic mean over directions.", "The distance to the next band is the least at one k-point, among the states within 0.1 eV of the edge.", "Real 4f levels, which are left out, can lie within the gap, and then take the place of a band edge.", "The remaining notes are on the crystal's structure and ground state.", "Sm is calculated as trivalent, with its 4f electrons held in the core, so their moment and levels are left out. Its PAW file is pslibrary's, regenerated with an added f projector that was set by agreement with VASP.", "The gap in r²SCAN is usually too narrow, but the 4f levels that are left out, above all Pr's and Tb's, can really lie inside a wide gap, and make the real one narrower still."], "structure": {"cell": {"a": 3.9, "c": 6.737}, "sites": [["Sm", "2d", "1/3", "2/3", 0.2816], ["O", "2d", "1/3", "2/3", 0.6289], ["S", "1a", 0, 0, 0]], "relaxed_in": "r²SCAN", "starting_structure": "a measured one from the Crystallography Open Database"}, "values": {"electron_mass_mₑ": 0.66, "electron_masses_by_direction_mₑ": {"in the ab plane": 0.6, "along c": 0.83}, "electron_density_of_states_mass_mₑ": 1.0, "effective_density_of_conduction_states_at_300_K_per_cm3": 2.6e+19, "conduction_bottom_at": "K", "distance_to_the_next_conduction_band_eV": 2.12, "hole_mass_mₑ": 1.2, "hole_masses_by_direction_mₑ": {"in the ab plane": 0.92, "along c": 3.8}, "hole_density_of_states_mass_mₑ": 2.8, "effective_density_of_valence_states_at_300_K_per_cm3": 1.1e+20, "valence_top_at": "A", "distance_to_the_next_valence_band_eV": 0.0}, "ground_state": {"method": "r²SCAN", "program": "our DFT code", "energy_above_hull_meV_per_atom": 0, "magnetic_order_without_4f_moments": "none"}, "notes_on_the_results": {"notes": ["Two bands meet at the valence top."]}, "run_times": {"this_property": ["Our DFT code, r²SCAN single point with band energies, 6 runs (5 atoms, 144 k-points): from 4 s (bands at 76 k-points) to 8 s (bands at 247 k-points) on 4 vCPUs, summing to 30 s.", "BoltzTraP2, band interpolation and Boltzmann transport (5 atoms, 4 bands, 447 irreducible k-points): 39 s on 4 vCPUs (AMD EPYC).", "Together these used 4.6 vCPU-minutes."]}}